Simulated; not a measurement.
{"formula": "Sc4Mg5In", "space_group": "C2/m", "property": "orbital make-up of the electronic states", "method": {"name": "r²SCAN, with Löwdin's projections of the states", "program": "our DFT code", "known_error": "In our tests on 61 crystals, our DFT code and VASP agreed within 0.05 eV on a centre and 1 point on a share nine times in ten, but another choice of orbitals often changes a share by 10 to 60% of itself, and typically moves a centre by 0.1 eV, or by 0.3 for an early metal's d and 0.7 for a metal's p."}, "notes": ["Our DFT code projects the states on free atoms' orbitals, made orthogonal by Löwdin's method, and our own script averages over energy, so counts and shares are approximate.", "A shell's centre is the mean energy of the middle 80% of its filled states, over all its element's atoms, and its marks are the means around their 10% and 90% points. Its count includes its share of the bonds, so a formally empty shell has one too.", "Energies are from the Fermi level, and states are counted down to −17 eV. A shell may have gaps between its marks, so its centre is a mean and needn't be a level. Weight in a distant band can pull a mark far out, and the centre too.", "Densities of states are of both spins, and are converged to about 5%, except beside narrow peaks and in dips. Those at the Fermi level are averaged over about 0.1 eV, so beside a steep edge they take in its tail.", "The rest of the states lies in shells that aren't named, such as most elements' outer s, or in no orbital, as between the atoms. Most metals' empty p shells aren't projected on, so their neighbours' counts and shares take in part of that weight.", "The d shell of Sc is wide enough to take in part of the neighbours' states, so its weight in the filled states and at the Fermi level can be too high.", "These states are calculated without spin–orbit coupling, which would split In 5p."], "caution": "The crystal's structure or ground state is in some doubt; see the notes after the results.", "structure": {"cell": {"a": 14.952, "b": 5.048, "c": 6.234, "beta": 105.07}, "sites": [["Sc", "4i", 0.1965, 0, 0.7997], ["Sc", "4i", 0.4012, 0, 0.6031], ["Mg", "2a", 0, 0, 0], ["Mg", "4i", 0.2015, 0, 0.2995], ["Mg", "4i", 0.3979, 0, 0.09], ["In", "2c", 0, 0, 0.5]], "relaxed_in": "r²SCAN", "starting_structure": "a calculated one from the Alexandria database"}, "values": {"filled_shells": {"Sc 3d": {"electrons_per_atom": 2.1, "centre_eV": -1.09, "lower_mark_eV": -3.0, "upper_mark_eV": -0.2}, "In 5s": {"electrons_per_atom": 1.4, "centre_eV": -5.84, "lower_mark_eV": -7.0, "upper_mark_eV": -3.0}, "In 5p": {"electrons_per_atom": 3.3, "centre_eV": -2.2, "lower_mark_eV": -4.4, "upper_mark_eV": -0.7}}, "states_at_the_fermi_level_per_eV_per_atom": 0.67, "mean_states_per_eV_per_atom_in_ranges_from_the_fermi_level": {"−1.5 to 0 eV": 0.7, "−0.3 to 0 eV": 0.65, "0 to 0.3 eV": 0.78, "0 to 1.5 eV": 0.92}, "shares_at_the_fermi_level_percent": {"Sc 3d": 74, "In 5p": 4, "the rest": 22}, "states_at_the_fermi_level_per_eV_per_atom_of_its_element": {"Sc 3d": 1.24, "In 5s": 0.009, "In 5p": 0.24}}, "ground_state": {"method": "r²SCAN", "program": "our DFT code", "energy_above_hull_meV_per_atom": 16, "magnetic_order": "ferromagnetic", "kind_of_order_is_decided_in_this_method": false}, "notes_on_the_results": {"notes": ["Within 1.5 eV of the Fermi level the density of states, per eV and atom and averaged over about 0.1 eV, is highest (1.86) at the upper end of that range. Within 1.5 eV of the Fermi level it is lowest (0.56) at the lower end of that range.", "The remaining notes are on the crystal's structure and ground state.", "The magnetic order is undecided, since the lowest states are too close to rank with confidence. DFT often gives a metal weak moments that the real one lacks, so this one's may not be real."]}, "run_times": {"this_property": ["Our DFT code, r²SCAN single point with density of states, 2 runs (10 atoms, 2,156-point k-mesh for the density of states, spin-polarised): 2.3 min (384 k-points) and 3.0 min (1,089 k-points) on 16 vCPUs (AMD EPYC)."]}}